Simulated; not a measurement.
{"formula": "RbKHg2Cl6", "space_group": "C2/c", "property": "orbital make-up of the electronic states", "method": {"name": "r²SCAN+rVV10, with Löwdin's projections of the states", "program": "our DFT code", "known_error": "In our tests on 61 crystals, our DFT code and VASP agreed within 0.05 eV on a centre and 1 point on a share nine times in ten, but another choice of orbitals often changes a share by 10 to 60% of itself, and typically moves a centre by 0.1 eV, or by 0.3 for an early metal's d and 0.7 for a metal's p."}, "notes": ["Our DFT code projects the states on free atoms' orbitals, made orthogonal by Löwdin's method, and our own script averages over energy, so counts and shares are approximate.", "A shell's centre is the mean energy of the middle 80% of its filled states, over all its element's atoms, and its marks are the means around their 10% and 90% points. Its count includes its share of the bonds, so a formally empty shell has one too.", "Energies are from the valence-band top, and states are counted down to −17 eV. A shell may have gaps between its marks, so its centre is a mean and needn't be a level. Weight in a distant band can pull a mark far out, and the centre too.", "The shares of the highest filled and the lowest empty state are means over any states that are degenerate with them. Those within 0.3 eV can differ, since a flatter band nearby can outweigh that state.", "These states are calculated without spin–orbit coupling, which would split Hg 5d and Rb 4p.", "The remaining notes are on the crystal's structure and ground state.", "The gap of a halide in r²SCAN+rVV10 is typically 25 to 35% too narrow, by our tests."], "caution": "Some of these results are doubtful; see the notes after them.", "structure": {"cell": {"a": 14.568, "b": 11.588, "c": 7.348, "beta": 103.89}, "sites": [["Rb", "4e", 0, 0.1778, 0.25], ["K", "4e", 0, 0.5565, 0.25], ["Hg", "8f", 0.2416, 0.3997, 0.1869], ["Cl", "8f", 0.1226, 0.0277, 0.608], ["Cl", "8f", 0.1306, 0.2755, -0.0064], ["Cl", "8f", 0.1453, 0.4001, 0.4999]], "relaxed_in": "r²SCAN+rVV10", "starting_structure": "a calculated one from the Alexandria database"}, "values": {"filled_shells": {"Rb 4p": {"electrons_per_atom": 6.0, "centre_eV": -8.45, "lower_mark_eV": -8.5, "upper_mark_eV": -8.4}, "K 3p": {"electrons_per_atom": 6.0, "centre_eV": -11.25, "lower_mark_eV": -11.3, "upper_mark_eV": -11.2}, "Hg 5d": {"electrons_per_atom": 9.9, "centre_eV": -5.09, "lower_mark_eV": -5.8, "upper_mark_eV": -3.6}, "Cl 3p": {"electrons_per_atom": 5.6, "centre_eV": -1.18, "lower_mark_eV": -3.4, "upper_mark_eV": -0.3}}, "shares_within_0.3_eV_of_the_valence_band_top_percent": {"Cl 3p": 88, "Hg 5d": 9, "the rest": 3}, "shares_within_0.3_eV_of_the_conduction_band_bottom_percent": {"Cl 3p": 29, "Hg 5d": 3, "the rest": 68}, "shares_of_the_highest_filled_state_percent": {"Cl 3p": 86, "Hg 5d": 11, "the rest": 4}, "shares_of_the_lowest_empty_state_percent": {"Cl 3p": 25, "Hg 5d": 4, "the rest": 71}}, "ground_state": {"method": "r²SCAN+rVV10", "program": "our DFT code", "energy_above_hull_meV_per_atom": 59, "magnetic_order": "none"}, "notes_on_the_results": {"notes": ["The highest energy at which Rb 4p holds most of the states is −8.36 eV, and the next band begins 2.30 eV above that. The highest energy at which K 3p holds most of the states is −11.11 eV, and the next band begins 2.60 eV above that.", "The rest of the states lies in shells that aren't named, such as most elements' outer s, or in no orbital, as between the atoms. At the conduction-band bottom it is so large that the named shells are a poor description. Most metals' empty p shells aren't projected on, so their neighbours' counts and shares take in part of that weight.", "The remaining notes are on the crystal's structure and ground state.", "The crystal's relaxation moved far from the starting structure."]}, "run_times": {"this_property": ["Our DFT code, r²SCAN+rVV10 single point with density of states (20 atoms, 36 k-points, 392-point k-mesh for the density of states): 1.7 min on 16 vCPUs (Intel Xeon)."]}}